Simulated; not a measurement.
{"material": "amorphous TiO₂ on monolayer MoTe₂", "family": "amorphous insulators on monolayer channels", "design": {"channel": "MoTe2", "host": "Ti", "guest": null, "share": 0.4, "nitrogen": 0}, "what": "one periodic stack of amorphous TiO₂ and monolayer MoTe₂, with two interfaces", "formula": "Mo12Ti47H8O98Te24", "method": "A stack is periodic, with one perfect trigonal prismatic sheet of 12 formula units between the two faces of a film of the insulator. The film was melted and quenched alone by the learned potential PET-MAD, with every mass set to 25 u, and four hydrogens on each face, which extra anions balance (two H₂O in an oxide). Restraints kept it within 21 Å, the anions apart, and each hydrogen on an anion near its face. That potential, with D3's dispersion, laid the sheet on the film and set the stack's height. Then r²SCAN+rVV10 relaxed its atoms for up to about eight steps at Γ, and r²SCAN at one other k-point lined up the sheet and the film's middle by the potentials at their atoms. The insulator's edges are medians over 6 cells of the glass alone, which PET-MAD quenched and r²SCAN relaxed. They are from PBE0 with 1/ε∞ of exact exchange, in one snapshot of PET-MAD's zero-point and 300 K vibrations. The sheet is cut from the 2H crystal, as r²SCAN+rVV10 relaxes that. Its edges are the free sheet's in HSE06, each moved as spin–orbit coupling moves r²SCAN's. The code is our DFT code, but for the crystal, the spin–orbit shifts and the glass's ε∞, which are VASP's.", "check_against_measurements": {"summary": "This method failed its check, against 20 barriers for holes by photoemission on MoS₂ and WS₂ of one or more layers. A change of insulator was 1.31 eV off (root mean square), where 0.5 was allowed and predicting no change gives 1.28. The values were 1.0 eV off, and the worst, one each of TiO₂ and ZnO, 2.5 eV. Three changes of channel on silica were 0.95 eV off, against 0.57. Six conduction edges by internal photoemission were from 0.4 eV too low to 1.4 eV too high. These figures are from before hydrogen was tethered to the anions in the melt. The channel's gap, which the barrier for electrons subtracts, is unchecked, as are the density, the permittivity and the bonds.", "properties": {}}, "caveats": ["The barriers rest on the dipoles of the film's faces, which the potential and the assumed amount of hydrogen set, and the standard errors leave that out. The potential feels no long-range field, and nothing keeps a film unpolarised. So a stack's barriers are for the film's middle, between faces whose own can differ by 2 eV. An insulator that is grown on a sheet may meet it quite differently, and its screening of the sheet's gap isn't included.", "A stack has a gap if r²SCAN gives it over 0.3 eV at its one k-point. The others are averaged in, and the mean is unsound if they are the majority.", "By our own rule, a cell is partly crystallised if its cations' strongest Bragg peak is over half a perfect crystal's. Glassy ones have 0.15 to 0.4 of it, and some lie between.", "The hybrid's gaps of these glasses can miss those of real films by about 2 eV either way. Silica's is 9.9 eV against a measured 8.9 (Afanas'ev and Stesmans, 2000).", "The quick quench leaves defects in some films, such as molecules of water, or silicon with under four anions."], "this_stack": {"electron_barrier_ev": 0.177, "hole_barrier_ev": 3.11, "r2scan_gap_at_one_k_point_ev": 0.998}, "mean_of_all_stacks": {"electron_barrier_ev": -0.216, "hole_barrier_ev": 3.503, "percent_with_a_gap": 81.25}, "partly_crystallised": false, "strongest_bragg_peak_of_the_cations": 0.194, "closest_pair_across_without_hydrogen": {"atoms": "Te–O", "angstrom": 3.08}, "hydrogens_on_no_anion": 0, "quench_ps": 13.8, "structure_from_learned_potential": {"lattice_angstrom": [[12.271, 0.0, 0.0], [-6.135, 10.627, 0.0], [0.0, 0.0, 24.547]], "sites_fractional": [["Mo", 0.1721, 0.6852, 0.0636], ["Te", 0.8386, 0.3514, 0.989], ["Te", 0.843, 0.355, 0.133], ["Mo", 0.3385, 0.0188, 0.0638], ["Te", 0.0074, 0.6868, 0.9893], ["Te", 0.0046, 0.6857, 0.1358], ["Mo", 0.1719, 0.1852, 0.0629], ["Te", 0.8395, 0.8524, 0.9892], ["Te", 0.8384, 0.8512, 0.1358], ["Mo", 0.3395, 0.5193, 0.0628], ["Te", 0.0062, 0.1841, 0.9892], ["Te", 0.0054, 0.1862, 0.1357], ["Mo", 0.5057, 0.8525, 0.0639], ["Te", 0.1742, 0.5205, 0.9892], ["Te", 0.1727, 0.518, 0.1361], ["Mo", 0.5038, 0.3504, 0.0614], ["Te", 0.1728, 0.0187, 0.9897], ["Te", 0.1707, 0.0186, 0.1369], ["Mo", 0.6719, 0.6862, 0.0619], ["Te", 0.3374, 0.3515, 0.989], ["Te", 0.3391, 0.352, 0.1358], ["Mo", 0.8401, 0.0188, 0.0632], ["Te", 0.505, 0.6861, 0.9895], ["Te", 0.5063, 0.6857, 0.1361], ["Mo", 0.6718, 0.1859, 0.0631], ["Te", 0.3379, 0.8521, 0.9913], ["Te", 0.3388, 0.852, 0.1372], ["Mo", 0.8394, 0.5203, 0.0612], ["Te", 0.5045, 0.1829, 0.9896], ["Te", 0.5057, 0.1863, 0.1362], ["Mo", 0.0056, 0.8525, 0.0627], ["Te", 0.6711, 0.5186, 0.9885], ["Te", 0.6697, 0.5175, 0.1331], ["Mo", 0.0083, 0.3528, 0.0613], ["Te", 0.6739, 0.0201, 0.9912], ["Te", 0.6734, 0.0199, 0.1368], ["O", 0.0929, 0.4747, 0.5376], ["O", 0.7846, 0.7226, 0.4795], ["O", 0.9764, 0.6849, 0.4269], ["Ti", 0.9978, 0.0629, 0.4529], ["O", 0.7968, 0.5658, 0.2384], ["O", 0.8989, 0.4229, 0.4546], ["O", 0.5597, 0.528, 0.4755], ["O", 0.5617, 0.1295, 0.7058], ["O", 0.99, 0.72, 0.3131], ["O", 0.7849, 0.6943, 0.8055], ["Ti", 0.4692, 0.065, 0.7677], ["Ti", 0.2376, 0.6263, 0.536], ["O", 0.4804, 0.3661, 0.3998], ["O", 0.3915, 0.3179, 0.7283], ["Ti", 0.0465, 0.7479, 0.7069], ["O", 0.9215, 0.0889, 0.3122], ["O", 0.4573, 0.1871, 0.8024], ["O", 0.1717, 0.3327, 0.7032], ["Ti", 0.8632, 0.324, 0.6273], ["O", 0.5744, 0.6973, 0.4126], ["O", 0.3895, 0.613, 0.5194], ["Ti", 0.4413, 0.6608, 0.73], ["O", 0.8804, 0.4799, 0.6218], ["O", 0.3082, 0.3835, 0.4732], ["O", 0.7109, 0.9863, 0.5619], ["O", 0.2222, 0.6679, 0.4625], ["Ti", 0.3338, 0.8206, 0.6315], ["O", 0.0471, 0.3962, 0.6448], ["Ti", 0.8883, 0.0631, 0.5604], ["O", 0.3038, 0.6084, 0.6096], ["Ti", 0.5397, 0.858, 0.8178], ["O", 0.6691, 0.107, 0.488], ["O", 0.9027, 0.1817, 0.6161], ["Ti", 0.2885, 0.3008, 0.5373], ["O", 0.0801, 0.9604, 0.445], ["O", 0.0555, 0.8942, 0.6826], ["Ti", 0.7784, 0.8312, 0.7872], ["Ti", 0.2553, 0.0764, 0.4749], ["O", 0.8393, 0.7611, 0.3721], ["O", 0.0264, 0.0755, 0.6081], ["Ti", 0.3317, 0.8617, 0.4399], ["O", 0.8983, 0.9459, 0.516], ["O", 0.012, 0.1028, 0.7069], ["O", 0.3825, 0.7384, 0.7947], ["O", 0.048, 0.9565, 0.3381], ["O", 0.1567, 0.2459, 0.8043], ["Ti", 0.9964, 0.1266, 0.7811], ["Ti", 0.0886, 0.6532, 0.3005], ["Ti", 0.8345, 0.4498, 0.2604], ["O", 0.8377, 0.8075, 0.2691], ["O", 0.0721, 0.5673, 0.3641], ["O", 0.402, 0.7905, 0.6965], ["Ti", 0.2006, 0.5598, 0.4048], ["O", 0.696, 0.995, 0.6829], ["O", 0.5339, 0.3147, 0.2874], ["O", 0.3256, 0.9219, 0.7631], ["O", 0.4331, 0.2369, 0.6317], ["O", 0.8803, 0.6353, 0.6978], ["O", 0.2048, 0.8491, 0.3793], ["O", 0.6163, 0.7224, 0.5637], ["Ti", 0.8957, 0.5269, 0.4063], ["O", 0.8543, 0.1406, 0.7777], ["Ti", 0.7271, 0.1194, 0.7303], ["O", 0.446, 0.999, 0.3957], ["Ti", 0.4611, 0.3885, 0.6591], ["Ti", 0.602, 0.1795, 0.2904], ["O", 0.1077, 0.1952, 0.4004], ["O", 0.8748, 0.996, 0.4054], ["O", 0.7206, 0.4952, 0.422], ["O", 0.8267, 0.6819, 0.5885], ["Ti", 0.649, 0.8769, 0.6296], ["O", 0.5933, 0.7676, 0.7688], ["O", 0.4265, 0.0413, 0.2833], ["O", 0.2994, 0.1463, 0.4098], ["O", 0.3335, 0.5294, 0.3968], ["O", 0.6272, 0.9638, 0.4], ["O", 0.08, 0.361, 0.3127], ["Ti", 0.5028, 0.1385, 0.6328], ["O", 0.1784, 0.7425, 0.6747], ["Ti", 0.2105, 0.4862, 0.6651], ["O", 0.4921, 0.8519, 0.2994], ["O", 0.2755, 0.3055, 0.3293], ["Ti", 0.9834, 0.3539, 0.4921], ["Ti", 0.6182, 0.1253, 0.4175], ["O", 0.4405, 0.4475, 0.5839], ["Ti", 0.2615, 0.7502, 0.7484], ["O", 0.4555, 0.8633, 0.4845], ["O", 0.8233, 0.8584, 0.7176], ["O", 0.6799, 0.0928, 0.3012], ["Ti", 0.5603, 0.3708, 0.4816], ["Ti", 0.558, 0.9711, 0.534], ["Ti", 0.8132, 0.6666, 0.2993], ["O", 0.6267, 0.476, 0.6634], ["O", 0.2424, 0.7669, 0.2773], ["O", 0.8153, 0.2682, 0.6986], ["O", 0.7035, 0.8863, 0.8488], ["O", 0.4011, 0.2451, 0.5113], ["Ti", 0.7921, 0.556, 0.6372], ["O", 0.6615, 0.3953, 0.538], ["Ti", 0.4597, 0.6048, 0.5982], ["O", 0.1022, 0.4131, 0.4366], ["O", 0.1947, 0.3158, 0.5958], ["Ti", 0.4357, 0.5634, 0.4576], ["O", 0.7895, 0.1892, 0.395], ["O", 0.2846, 0.9485, 0.486], ["Ti", 0.6091, 0.4025, 0.3559], ["O", 0.6175, 0.2402, 0.3593], ["O", 0.7064, 0.8767, 0.3302], ["Ti", 0.7822, 0.778, 0.5493], ["O", 0.1023, 0.7216, 0.7704], ["O", 0.9338, 0.9754, 0.8111], ["O", 0.3672, 0.9783, 0.6396], ["Ti", 0.2845, 0.3617, 0.7591], ["O", 0.2408, 0.7582, 0.567], ["O", 0.9601, 0.1787, 0.5005], ["O", 0.363, 0.7603, 0.3806], ["O", 0.1255, 0.179, 0.2501], ["O", 0.8452, 0.3014, 0.5457], ["Ti", 0.5581, 0.8161, 0.3645], ["Ti", 0.7756, 0.0643, 0.3537], ["Ti", 0.0969, 0.2244, 0.3185], ["Ti", 0.8887, 0.9191, 0.3289], ["O", 0.8137, 0.893, 0.6144], ["Ti", 0.7038, 0.6498, 0.4208], ["O", 0.498, 0.8664, 0.5986], ["Ti", 0.2907, 0.2902, 0.3991], ["Ti", 0.0622, 0.2282, 0.6435], ["O", 0.595, 0.2444, 0.4611], ["O", 0.7191, 0.2908, 0.2414], ["O", 0.0057, 0.5193, 0.253], ["O", 0.5902, 0.0214, 0.7916], ["O", 0.6792, 0.2464, 0.6142], ["O", 0.6511, 0.5622, 0.3318], ["Ti", 0.6771, 0.248, 0.5344], ["O", 0.4831, 0.8574, 0.8866], ["O", 0.8141, 0.4723, 0.3329], ["O", 0.1666, 0.1454, 0.5118], ["O", 0.5175, 0.0912, 0.5581], ["O", 0.3879, 0.5232, 0.7783], ["Ti", 0.3704, 0.8727, 0.3237], ["O", 0.5554, 0.7192, 0.6607], ["Ti", 0.0558, 0.8423, 0.3885], ["Ti", 0.9507, 0.9515, 0.6679], ["O", 0.2345, 0.5789, 0.7239], ["O", 0.3913, 0.5112, 0.6729], ["H", 0.5341, 0.3637, 0.2568], ["H", 0.3689, 0.0727, 0.2886], ["H", 0.2144, 0.2159, 0.2435], ["H", 0.0566, 0.3993, 0.2839], ["H", 0.5492, 0.9019, 0.913], ["H", 0.8031, 0.6465, 0.7787], ["H", 0.439, 0.2436, 0.7811], ["H", 0.7634, 0.9642, 0.8654]]}, "structure_after_r2scan": {"lattice_angstrom": [[12.271, 0.0, 0.0], [-6.135, 10.627, 0.0], [0.0, 0.0, 24.547]], "sites_fractional": [["Mo", 0.1702, 0.7461, 0.0621], ["Te", 0.841, 0.4164, 0.9895], ["Te", 0.8438, 0.4188, 0.1315], ["Mo", 0.3411, 0.083, 0.062], ["Te", 0.0071, 0.7493, 0.9876], ["Te", 0.0062, 0.7487, 0.1363], ["Mo", 0.1709, 0.2462, 0.0622], ["Te", 0.8403, 0.9157, 0.9896], ["Te", 0.8407, 0.9163, 0.135], ["Mo", 0.3411, 0.5825, 0.0623], ["Te", 0.0077, 0.2479, 0.9877], ["Te", 0.007, 0.2491, 0.1361], ["Mo", 0.5056, 0.912, 0.0622], ["Te", 0.1754, 0.5825, 0.9881], ["Te", 0.1748, 0.5816, 0.1355], ["Mo", 0.5077, 0.4141, 0.0615], ["Te", 0.1739, 0.0815, 0.9886], ["Te", 0.1737, 0.0804, 0.1353], ["Mo", 0.6713, 0.7483, 0.0621], ["Te", 0.3392, 0.4138, 0.9892], ["Te", 0.3401, 0.4137, 0.1349], ["Mo", 0.8418, 0.0846, 0.0621], ["Te", 0.5059, 0.7462, 0.9887], ["Te", 0.5062, 0.7478, 0.1366], ["Mo", 0.6716, 0.2474, 0.0621], ["Te", 0.338, 0.9139, 0.9897], ["Te", 0.3386, 0.9136, 0.1351], ["Mo", 0.8408, 0.5868, 0.0614], ["Te", 0.507, 0.2479, 0.988], ["Te", 0.5071, 0.2486, 0.1355], ["Mo", 0.0081, 0.9141, 0.062], ["Te", 0.6725, 0.5829, 0.9881], ["Te", 0.6719, 0.5828, 0.1347], ["Mo", 0.0111, 0.4148, 0.0612], ["Te", 0.6729, 0.0813, 0.9898], ["Te", 0.6723, 0.0803, 0.1353], ["O", 0.0921, 0.4589, 0.5377], ["O", 0.781, 0.7068, 0.4801], ["O", 0.9709, 0.6694, 0.4283], ["Ti", 0.9994, 0.0452, 0.4552], ["O", 0.793, 0.5529, 0.2391], ["O", 0.9007, 0.4101, 0.456], ["O", 0.5576, 0.5105, 0.4734], ["O", 0.5559, 0.1144, 0.7045], ["O", 0.9887, 0.7094, 0.3146], ["O", 0.7773, 0.677, 0.8037], ["Ti", 0.4676, 0.0489, 0.7667], ["Ti", 0.2376, 0.6091, 0.5325], ["O", 0.4814, 0.3451, 0.399], ["O", 0.389, 0.3026, 0.7273], ["Ti", 0.0454, 0.731, 0.7075], ["O", 0.9303, 0.0833, 0.3173], ["O", 0.453, 0.1686, 0.8025], ["O", 0.1723, 0.3194, 0.7029], ["Ti", 0.8602, 0.306, 0.628], ["O", 0.5743, 0.681, 0.4115], ["O", 0.3886, 0.5937, 0.5198], ["Ti", 0.4445, 0.6497, 0.7301], ["O", 0.8741, 0.4612, 0.6217], ["O", 0.3087, 0.3647, 0.4725], ["O", 0.7077, 0.9664, 0.5612], ["O", 0.2231, 0.6403, 0.4578], ["Ti", 0.3288, 0.7989, 0.6304], ["O", 0.0441, 0.3793, 0.6448], ["Ti", 0.8862, 0.0467, 0.5617], ["O", 0.3014, 0.5935, 0.6094], ["Ti", 0.5368, 0.8492, 0.8204], ["O", 0.6644, 0.0881, 0.4882], ["O", 0.9, 0.1634, 0.6178], ["Ti", 0.2881, 0.2822, 0.5368], ["O", 0.0794, 0.9423, 0.4465], ["O", 0.055, 0.8782, 0.6848], ["Ti", 0.773, 0.8169, 0.7883], ["Ti", 0.2542, 0.0548, 0.4758], ["O", 0.8404, 0.7509, 0.3728], ["O", 0.0249, 0.0587, 0.6095], ["Ti", 0.3309, 0.8391, 0.4369], ["O", 0.9006, 0.9295, 0.5185], ["O", 0.0138, 0.0873, 0.7081], ["O", 0.3805, 0.7246, 0.7969], ["O", 0.0524, 0.9434, 0.3391], ["O", 0.1545, 0.2314, 0.8037], ["Ti", 0.9938, 0.1089, 0.7824], ["Ti", 0.096, 0.6512, 0.3051], ["Ti", 0.8426, 0.4431, 0.2587], ["O", 0.8441, 0.7992, 0.2697], ["O", 0.0659, 0.5521, 0.3667], ["O", 0.3985, 0.7711, 0.6964], ["Ti", 0.1873, 0.5198, 0.4011], ["O", 0.6932, 0.9803, 0.6809], ["O", 0.5485, 0.3064, 0.285], ["O", 0.3246, 0.9063, 0.7589], ["O", 0.4292, 0.2189, 0.63], ["O", 0.8781, 0.6181, 0.6993], ["O", 0.1985, 0.821, 0.3775], ["O", 0.6162, 0.7046, 0.5647], ["Ti", 0.8958, 0.5125, 0.4064], ["O", 0.8525, 0.1229, 0.7754], ["Ti", 0.7259, 0.1034, 0.7294], ["O", 0.4445, 0.9816, 0.3937], ["Ti", 0.4575, 0.3706, 0.658], ["Ti", 0.6131, 0.1697, 0.2891], ["O", 0.112, 0.1772, 0.4032], ["O", 0.8756, 0.9811, 0.4083], ["O", 0.7189, 0.4773, 0.4228], ["O", 0.8293, 0.6678, 0.5899], ["Ti", 0.6474, 0.8594, 0.629], ["O", 0.5931, 0.7615, 0.7669], ["O", 0.4379, 0.0316, 0.2805], ["O", 0.2996, 0.121, 0.4103], ["O", 0.332, 0.5088, 0.3958], ["O", 0.6292, 0.9488, 0.4014], ["O", 0.1043, 0.3739, 0.3265], ["Ti", 0.4978, 0.119, 0.6315], ["O", 0.174, 0.7229, 0.674], ["Ti", 0.2078, 0.4729, 0.6651], ["O", 0.5008, 0.8402, 0.2981], ["O", 0.2769, 0.2842, 0.3306], ["Ti", 0.9787, 0.336, 0.4938], ["Ti", 0.6171, 0.1089, 0.4163], ["O", 0.4386, 0.4305, 0.5834], ["Ti", 0.2602, 0.7328, 0.7494], ["O", 0.4508, 0.8418, 0.4843], ["O", 0.821, 0.8467, 0.7188], ["O", 0.6855, 0.0797, 0.3051], ["Ti", 0.5606, 0.3537, 0.481], ["Ti", 0.5546, 0.9514, 0.5331], ["Ti", 0.8129, 0.654, 0.2986], ["O", 0.6236, 0.46, 0.6627], ["O", 0.2488, 0.7571, 0.2771], ["O", 0.8111, 0.2551, 0.6989], ["O", 0.6886, 0.8588, 0.8516], ["O", 0.3999, 0.227, 0.5108], ["Ti", 0.7903, 0.5405, 0.6382], ["O", 0.6587, 0.3765, 0.5384], ["Ti", 0.4568, 0.5875, 0.598], ["O", 0.0947, 0.3811, 0.4377], ["O", 0.1925, 0.2969, 0.5957], ["Ti", 0.4349, 0.5477, 0.456], ["O", 0.7903, 0.1764, 0.3985], ["O", 0.2821, 0.9254, 0.4833], ["Ti", 0.6136, 0.388, 0.3551], ["O", 0.621, 0.2265, 0.3591], ["O", 0.7134, 0.869, 0.3302], ["Ti", 0.783, 0.7617, 0.5498], ["O", 0.1019, 0.706, 0.7711], ["O", 0.9287, 0.9583, 0.8129], ["O", 0.363, 0.957, 0.6379], ["Ti", 0.2836, 0.3474, 0.7592], ["O", 0.2404, 0.7403, 0.5644], ["O", 0.9581, 0.1602, 0.5027], ["O", 0.3733, 0.7507, 0.3785], ["O", 0.1214, 0.1974, 0.2498], ["O", 0.8411, 0.2819, 0.5463], ["Ti", 0.5618, 0.8033, 0.3637], ["Ti", 0.7812, 0.0518, 0.3571], ["Ti", 0.1029, 0.2218, 0.3218], ["Ti", 0.8932, 0.9078, 0.3293], ["O", 0.8121, 0.877, 0.6155], ["Ti", 0.7034, 0.6334, 0.42], ["O", 0.4951, 0.8472, 0.5981], ["Ti", 0.293, 0.2664, 0.4005], ["Ti", 0.0625, 0.2125, 0.6442], ["O", 0.5931, 0.2263, 0.4607], ["O", 0.7386, 0.279, 0.2435], ["O", 0.0146, 0.5173, 0.2578], ["O", 0.5926, 0.0083, 0.7876], ["O", 0.6744, 0.2237, 0.6138], ["O", 0.6533, 0.5503, 0.3343], ["Ti", 0.6723, 0.2278, 0.5343], ["O", 0.4883, 0.8913, 0.8823], ["O", 0.8153, 0.4611, 0.333], ["O", 0.166, 0.1266, 0.513], ["O", 0.5121, 0.0716, 0.557], ["O", 0.3895, 0.5102, 0.777], ["Ti", 0.3794, 0.8626, 0.3215], ["O", 0.5525, 0.7017, 0.6609], ["Ti", 0.0541, 0.8255, 0.3885], ["Ti", 0.9498, 0.9355, 0.6693], ["O", 0.2308, 0.5621, 0.7251], ["O", 0.3879, 0.494, 0.6711], ["H", 0.5495, 0.3519, 0.2528], ["H", 0.3784, 0.0616, 0.2794], ["H", 0.208, 0.2322, 0.2385], ["H", 0.0768, 0.403, 0.2953], ["H", 0.5404, 0.9616, 0.9062], ["H", 0.794, 0.6308, 0.7761], ["H", 0.4436, 0.2307, 0.7812], ["H", 0.7339, 0.9062, 0.8835]]}, "definitions": "The barrier for holes is the channel's valence edge less the insulator's, and that for electrons is the insulator's conduction edge less the channel's. By our own rule, the glass's valence edge passes over one filled level for every 20 anions, which in oxides usually puts it 0.2 to 0.7 eV under the highest, and with nitrogen can put it further. Its conduction edge passes over up to as many empty levels that are spread over fewer than ten atoms.", "run_times": ["r²SCAN and HSE06 on the channel in our DFT code, 2 runs (3 to 12 atoms): 17 to 235 s each on 16 vCPUs (AMD EPYC, Intel Xeon).", "melt, quench and vibrations of the glass with PET-MAD, 6 runs (105 atoms): 1,273 to 3,228 s each on 4 vCPUs (AMD EPYC, Intel Xeon).", "r²SCAN relaxation of the glass in our DFT code, 6 runs (105 atoms): 143 to 1,404 s each on 16 vCPUs (AMD EPYC, Intel Xeon).", "levels of the glass in our DFT code, once with HSE06 and twice with dielectric-dependent PBE0, 6 runs (105 atoms): 282 to 732 s each on 16 vCPUs (AMD EPYC).", "melt and quench of the film with PET-MAD, 16 runs (153 atoms): 1,891 to 3,538 s each on 4 vCPUs (AMD EPYC).", "relaxation of the sheet on the film with PET-MAD and D3, 16 runs (189 atoms): 398 to 730 s each on 4 vCPUs (AMD EPYC, Intel Xeon).", "r²SCAN+rVV10 relaxation of the stack in our DFT code, 16 runs (189 atoms): 118 to 312 s each on 16 vCPUs (AMD EPYC, Intel Xeon)."]}